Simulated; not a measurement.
{"formula": "TlCe2S6", "space_group": "Immm", "property": "relaxed structure and formation energy", "method": {"name": "r²SCAN+rVV10", "program": "our DFT code", "known_error": "On compounds with a large volume per atom in our tests, it missed measured formation enthalpies by 0.06 eV per atom and volumes by 1.7% on average. Its competing phases and elements may have used any of our builds. Put on one zero, their energies agreed within 0.13 meV per atom in nine of ten, but about one magnetic run in fifty ended in another state."}, "notes": ["A learned potential took the relaxation's first steps, and DFT finished it. No distortion of lower symmetry was looked for, except any that an order of spins or orbitals brings, so the crystal may be unstable against one.", "The values with spin–orbit coupling rest on a further run, with no atom moved and the spins started along c. All the others leave it out. In our tests on six compounds, our DFT code and VASP differed by 0.01 eV per atom on average in the coupling's effect on the formation energy.", "The hull is built from a list of measured and predicted phases of these elements, in the same method. Most of those were relaxed by a learned potential and then loosely by DFT, which in a few left the potential's cell as it was.", "Without spin–orbit coupling, which lowers free atoms of Tl, Pb, Bi and Po, the cohesive energy is too high.", "The states at the Fermi level are averaged over about 0.1 eV.", "A label such as S1 counts that element's sites, in the structure's order.", "The formation energy is relative to hcp Tl, fcc Ce and orthorhombic S₈.", "Our list of phases has no other structure of this formula, so none was compared.", "r²SCAN leaves the 4f electron of trivalent Ce at the Fermi level, which can make an insulator a metal. A partly filled 4f shell has several states in r²SCAN, and a calculation can end in one that is up to 0.1 eV per atom above the lowest.", "r²SCAN+rVV10 can give a metal moments that are too large, or that the real one lacks, and can choose the wrong order.", "The moment on Ce is the spin alone, without the orbital moment, which opposes the spin and is usually larger."], "caution": "Some of these results are doubtful; see the notes after them.", "values": {"formation_energy_eV_per_atom": -1.504, "energy_above_hull_meV_per_atom": 0, "cohesive_energy_eV_per_atom": 4.78, "band_gap_eV": 0.0, "states_at_fermi_level_per_eV_per_atom": 0.52, "unenhanced_sommerfeld_coefficient_mJ_per_K2_per_mol_of_atoms": 1.23, "density_g_per_cm3": 4.97, "volume_Å3_per_atom": 25.11, "magnetic_order": "ferromagnetic", "kind_of_order_is_decided_in_this_method": false, "net_moment_μB_per_formula_unit": 1.0, "formation_energy_with_spin_orbit_eV_per_atom": -1.488, "band_gap_with_spin_orbit_eV": 0.0, "states_at_fermi_level_with_spin_orbit_per_eV_per_atom": 0.53, "dimensions_of_bonding": 3, "is_polar": false, "nearest_neighbours_Å": {"S–S": 2.07, "Ce–S": 2.8, "Tl–S": 3.31}, "neighbours": {"Tl": "8 S at 3.31 Å [TlS₈ cube]", "Ce": "8 S (2 at 2.80, 2 at 2.83 and 4 at 2.87 Å)", "S1": "4 Ce (2 at 2.80 and 2 at 2.83 Å)", "S2": "1 S at 2.07 Å, 2 Ce at 2.87 Å and 2 Tl at 3.31 Å"}, "lowest_mixture_of_other_formulas": [{"formula": "CeS3", "space_group": "P2_1/m", "share_of_atoms": 0.667, "formation_energy_eV_per_atom": -1.565, "structure_is_by_analogy": true}, {"formula": "Tl4CeS4", "space_group": "C2/m", "share_of_atoms": 0.25, "formation_energy_eV_per_atom": -1.008, "structure_is_from": "Alexandria"}, {"formula": "CeS2", "space_group": "P2_1/c", "share_of_atoms": 0.083, "formation_energy_eV_per_atom": -2.07, "structure_is_from": "the Materials Project"}], "energy_above_that_mixture_meV_per_atom": -36}, "structure": {"cell": {"a": 4.068, "b": 5.435, "c": 20.447}, "sites": [["Tl", "2a", 0, 0, 0], ["Ce", "4j", 0.5, 0, 0.3166], ["S", "4i", 0, 0, 0.2223], ["S", "8l", 0, 0.1909, 0.4019]], "relaxed_in": "r²SCAN+rVV10", "before_relaxation": {"source": "a calculated one, made by putting other elements into a structure from the Materials Project or the Crystallography Open Database and relaxing it with the learned potential PET-OMat", "space_group": "Immm", "cell": {"a": 4.124, "b": 5.46, "c": 20.914}, "sites": [["Tl", "2a", 0, 0, 0], ["Ce", "4j", 0.5, 0, 0.3152], ["S", "4i", 0, 0, 0.2243], ["S", "8l", 0, 0.1903, 0.3987]]}}, "notes_on_the_results": {"notes": ["Through its 8 S, Tl shares faces with 2 Tl, edges with 4 Ce, and corners with 8 Ce. Through its 8 S, Ce shares faces with 2 Ce, edges with 2 Tl and 4 Ce, and corners with 4 Tl and 2 Ce.", "The relaxed crystal is itself among the listed phases, one built by analogy with a form of TlU₂Se₆.", "The magnetic order is undecided, since the lowest states are too close to rank with confidence."]}, "run_times": {"relaxation_and_ground_state": ["The learned potential PET-MAD, first guess at the structure, which DFT may not use (9 atoms): 10 s on 4 vCPUs (AMD EPYC).", "Our DFT code, r²SCAN+rVV10 single point, 4 runs (9 atoms): from 9 s (160 k-points, light settings) to 16 s (160 k-points, spin-polarised, light settings) on 4 vCPUs, summing to 56 s.", "Our DFT code, r²SCAN+rVV10 single point, 11 runs (spin-polarised, light settings): from 6 s (9 atoms, 200 k-points) to 48 s (36 atoms, 60 k-points) on 16 vCPUs, summing to 3.1 min.", "Our DFT code, r²SCAN+rVV10 relaxation, 3 runs (spin-polarised): from 9 s (9 atoms, 400 k-points, 2 steps) to 17 s (18 atoms, 200 k-points, 2 steps) on 16 vCPUs, summing to 43 s.", "Our DFT code, r²SCAN+rVV10 single point, 2 runs (18 atoms, 98 k-points, spin-polarised, light settings): 60 to 88 s each on 16 vCPUs (Intel Xeon).", "Our DFT code, r²SCAN+rVV10 single point with band energies, 3 runs (9 atoms, 400 k-points, spin-polarised): from 8 s (bands at 28 k-points) to 22 s (bands at 176 k-points) on 16 vCPUs, summing to 49 s.", "Our DFT code, r²SCAN+rVV10 single point with density of states (9 atoms, 144 k-points, 1,152-point k-mesh for the density of states, spin-polarised): 14 s on 16 vCPUs (Intel Xeon).", "Our DFT code, r²SCAN+rVV10+SOC single point with density of states (9 atoms, 144 k-points, 1,152-point k-mesh for the density of states): 60 s on 16 vCPUs (Intel Xeon).", "Together these used 2.3 vCPU-hours."]}}